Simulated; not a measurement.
{"material": "amorphous Ge₂₀S₆₈Te₁₂", "family": "infrared chalcogenide glasses", "design": {"base": "S", "second": "Te", "second_percent": 12, "third": "Ge", "third_percent": 20, "fourth": null, "fourth_percent": 0}, "nominal_atomic_percent": {"Ge": 20.0, "S": 68.0, "Te": 12.0}, "method": "One cell of this glass, which learned potentials quenched from the melt and DFT then relaxed. One cell's values scatter about the glass's. The melts were cooled under a load, which was chosen to bring six trial glasses near their measured densities. So fast a quench leaves more disorder than a real glass has, and the composition may really crystallise or unmix. VASP then calculated the cells in r²SCAN+rVV10 at one k-point, without spin. A cell counts as relaxed if no force is over 0.15 eV/Å. A learned potential proposes how the ions follow a strain or a field, and directions in which it slides are pinned. That can leave one cell's modulus a fifth too high. The moduli are Voigt's averages, an upper bound. Neighbours are counted within 0.4 Å of the sum of their covalent radii but not across four-membered rings, and their means are over the atoms. The mean bond length averages each kind of bond's median. The formation energy is from the elements' crystals and molecules, whose runs had their own cutoff and k-meshes, with no correction. The electrons' responses are plain r²SCAN's. The spectrum is of independent electrons on a finer mesh, with the empty bands raised by HSE06's shift. Tauc's line is fitted where α is 100,000 to 400,000 per cm. The index is at 1550 nm, from that spectrum alone. The index leaves out the defects' absorption, below the Tauc gap or under 0.25 eV in r²SCAN. A nearly gapless cell's index can be a fifth from the others'.", "check_against_measurements": {"summary": "Against measurements on chalcogenide films and glasses, this method's mean error, and its root-mean-square error in a change, were: density 3% low and 4% (32 cases, and 1 with no value); Young's modulus 14% low and 20% (32 cases); index 7% high and 11% (18 cases); dielectric constant κ 4% high and 24% (8 cases, and 2 with no value); Tauc gap 22% low and 29% (27 cases). Over amorphous materials of all sorts, they were 1% high and 2% for 50 bond lengths, and 1% high and 13% for 53 coordination numbers. Between like materials the Tauc gap did no better than predicting no change. There were too few cases to judge dielectric constant κ. No formation energy or thermal conductivity was compared.", "properties": {"density": {"bar": "met", "least_change_taken_as_resolved": "10%"}, "Young's modulus": {"bar": "missed, with an error in a change of 20%, against a bar of 13% and 44% for predicting no change", "least_change_taken_as_resolved": "22%"}, "refractive index": {"bar": "missed, with an error in a change of 11%, against a bar of 3.5% and 22% for predicting no change", "least_change_taken_as_resolved": "13%"}, "mean bond length": {"bar": "missed, with an error in a change of 2.7% among films, against a bar of 2% and 22% for predicting no change", "least_change_taken_as_resolved": "4%"}, "mean coordination number": {"bar": "missed, with an error in a change of 13% (15% among films), against a bar of 10% and 69% for predicting no change", "least_change_taken_as_resolved": "17%"}}, "failed": {"Tauc gap, between like materials": "an error in a change of 29%, against a bar of 9% and 24% for predicting no change"}}, "atoms_in_the_cell": {"Ge": 20, "S": 68, "Te": 12}, "density_g_per_cm3": 3.062, "youngs_modulus_gpa": 13.126, "mean_coordination": 2.42, "mean_bond_length_angstrom": 2.259, "formation_energy_ev_per_atom": -0.128, "bulk_modulus_gpa": 9.769, "shear_modulus_gpa": 5.143, "failures": [], "structure_from_the_learned_potential": {"cubic_cell_side_angstrom": 14.125, "positions_angstrom": {"Ge": [[6.28, 11.433, 5.219], [12.727, 0.339, 7.655], [5.115, 2.902, 2.94], [14.035, 11.328, 7.628], [5.403, 0.274, 6.579], [5.14, 11.528, 8.373], [8.068, 4.199, 1.915], [4.322, 13.457, 3.215], [5.521, 8.73, 10.056], [13.868, 5.373, 12.514], [9.34, 1.623, 0.322], [3.01, 11.901, 0.236], [13.276, 2.689, 5.95], [1.689, 3.927, 10.816], [3.289, 5.108, 3.175], [13.73, 9.658, 4.892], [1.956, 0.769, 12.847], [7.721, 9.512, 7.626], [13.674, 13.063, 10.527], [5.42, 5.36, 10.179]], "S": [[13.507, 3.068, 3.747], [7.539, 5.696, 9.563], [7.184, 13.397, 5.736], [7.759, 1.831, 10.224], [2.281, 1.741, 10.809], [4.6, 13.669, 8.552], [9.935, 6.482, 12.195], [7.468, 2.862, 0.257], [2.316, 4.948, 8.906], [7.379, 8.861, 11.334], [1.177, 12.419, 9.117], [11.166, 7.44, 1.495], [0.135, 13.579, 12.628], [14.041, 8.117, 6.487], [5.443, 0.874, 2.055], [4.136, 10.486, 10.04], [13.605, 4.191, 10.636], [11.462, 7.261, 11.052], [1.972, 5.168, 12.657], [5.652, 11.634, 3.109], [10.103, 1.871, 2.432], [13.992, 5.115, 3.722], [8.376, 9.676, 2.219], [11.75, 12.32, 4.266], [0.915, 11.315, 5.654], [13.102, 7.487, 12.255], [12.071, 12.357, 7.458], [13.296, 4.649, 6.953], [11.565, 10.312, 4.696], [7.658, 6.227, 1.048], [11.39, 1.483, 6.278], [13.408, 9.203, 8.123], [12.816, 4.528, 0.145], [1.245, 5.273, 2.245], [12.522, 11.205, 10.962], [7.348, 11.446, 8.629], [2.425, 12.711, 2.262], [1.971, 9.029, 12.881], [4.253, 4.566, 8.404], [5.11, 8.101, 3.068], [0.518, 1.112, 6.797], [10.278, 7.75, 6.643], [6.409, 2.235, 7.103], [9.669, 8.727, 8.374], [7.037, 3.659, 3.823], [3.511, 3.275, 4.449], [7.848, 1.28, 8.241], [7.907, 9.906, 5.402], [4.675, 10.376, 0.188], [1.17, 10.736, 13.664], [8.657, 13.572, 0.186], [3.736, 13.499, 12.971], [10.569, 2.114, 12.747], [4.303, 7.132, 10.956], [10.234, 3.934, 2.37], [5.202, 3.929, 11.874], [10.434, 7.112, 3.319], [6.027, 8.102, 7.972], [12.573, 0.762, 9.84], [4.078, 6.894, 4.358], [11.421, 12.642, 2.283], [9.125, 12.191, 11.143], [3.63, 0.088, 5.214], [4.49, 4.428, 1.424], [4.481, 10.83, 6.366], [0.398, 8.744, 3.018], [8.802, 6.469, 6.152], [1.524, 1.976, 0.441]], "Te": [[9.003, 4.448, 11.098], [11.329, 4.536, 8.488], [8.98, 12.8, 2.43], [7.381, 11.03, 12.359], [11.064, 12.301, 12.561], [12.831, 9.346, 1.423], [3.467, 8.322, 0.59], [9.489, 4.111, 6.59], [5.296, 1.819, 10.736], [13.076, 2.188, 13.8], [7.595, 7.355, 3.157], [9.463, 9.178, 0.223]]}}, "structure_relaxed_by_dft": {"cubic_cell_side_angstrom": 14.096, "positions_angstrom": {"Ge": [[6.26, 11.397, 5.226], [12.67, 0.36, 7.647], [5.088, 2.867, 2.905], [13.991, 11.328, 7.652], [5.411, 0.289, 6.596], [5.083, 11.512, 8.354], [8.047, 4.216, 1.965], [4.33, 13.412, 3.209], [5.459, 8.678, 9.988], [13.823, 5.443, 12.507], [9.35, 1.65, 0.34], [3.035, 11.87, 0.217], [13.243, 2.691, 5.903], [1.622, 3.904, 10.806], [3.244, 5.063, 3.081], [13.691, 9.585, 4.956], [1.95, 0.797, 12.831], [7.678, 9.474, 7.604], [13.62, 13.077, 10.534], [5.395, 5.291, 10.145]], "S": [[13.475, 3.044, 3.695], [7.503, 5.555, 9.449], [7.181, 13.356, 5.748], [7.849, 1.727, 10.246], [2.288, 1.752, 10.787], [4.588, 13.661, 8.569], [9.876, 6.513, 12.107], [7.482, 2.903, 0.27], [2.287, 4.916, 8.908], [7.335, 8.802, 11.244], [1.168, 12.485, 9.1], [11.156, 7.474, 1.517], [0.113, 13.592, 12.637], [13.942, 8.084, 6.606], [5.484, 0.832, 2.047], [4.078, 10.446, 10.016], [13.517, 4.263, 10.635], [11.456, 7.216, 10.952], [1.963, 5.119, 12.657], [5.681, 11.582, 3.1], [10.155, 1.895, 2.429], [13.939, 5.094, 3.647], [8.443, 9.829, 2.137], [11.795, 12.319, 4.305], [0.892, 11.282, 5.664], [13.026, 7.554, 12.205], [12.015, 12.337, 7.456], [13.226, 4.696, 6.844], [11.559, 10.294, 4.688], [7.604, 6.24, 1.071], [11.352, 1.488, 6.231], [13.328, 9.231, 8.206], [12.745, 4.594, 0.155], [1.202, 5.232, 2.146], [12.517, 11.174, 10.955], [7.297, 11.418, 8.605], [2.432, 12.638, 2.267], [1.988, 9.003, 12.826], [4.196, 4.372, 8.451], [5.032, 8.113, 3.128], [0.512, 1.144, 6.85], [10.247, 7.797, 6.628], [6.478, 2.241, 7.124], [9.605, 8.667, 8.395], [6.977, 3.657, 3.847], [3.423, 3.214, 4.362], [7.918, 1.273, 8.199], [7.903, 9.872, 5.385], [4.704, 10.348, 0.159], [1.183, 10.704, 13.632], [8.631, 13.546, 0.268], [3.735, 13.486, 12.924], [10.579, 2.076, 12.707], [4.24, 7.075, 10.882], [10.22, 3.962, 2.436], [5.323, 3.925, 11.91], [10.409, 7.122, 3.314], [5.961, 8.079, 7.889], [12.46, 0.773, 9.841], [4.067, 6.794, 4.336], [11.539, 12.638, 2.307], [9.07, 12.207, 11.093], [3.638, 0.086, 5.204], [4.506, 4.384, 1.359], [4.429, 10.814, 6.336], [0.404, 8.574, 3.122], [8.797, 6.523, 6.064], [1.541, 1.978, 0.484]], "Te": [[8.979, 4.468, 11.088], [11.29, 4.529, 8.373], [9.093, 12.745, 2.445], [7.369, 10.958, 12.284], [10.995, 12.194, 12.514], [12.983, 9.282, 1.441], [3.439, 8.322, 0.55], [9.449, 4.145, 6.485], [5.478, 1.788, 10.838], [13.073, 2.243, 13.776], [7.517, 7.422, 3.129], [9.445, 9.131, 0.182]]}}, "run_times": ["melt and quench on a learned NEP in LAMMPS, and an anneal on PET-MAD-S 1.6, 6 runs (100 atoms): 1,073 to 1,387 s each on 4 vCPUs (AMD EPYC).", "r²SCAN+rVV10 relaxation in VASP, 6 runs (100 atoms): 364 to 1,328 s each on 16 vCPUs (AMD EPYC).", "r²SCAN response to a field in VASP, 4 runs (100 atoms): 2,244 to 4,289 s each on 16 vCPUs (AMD EPYC, Intel Xeon).", "r²SCAN+rVV10 force constants in VASP, 4 runs (100 atoms): 827 to 1,021 s each on 16 vCPUs (AMD EPYC).", "r²SCAN+rVV10 elastic constants in VASP, 6 runs (100 atoms): 718 to 1,726 s each on 16 vCPUs (AMD EPYC, Intel Xeon).", "HSE06 levels in VASP, 4 runs (100 atoms): 184 to 259 s each on 16 vCPUs (AMD EPYC, Intel Xeon).", "r²SCAN optical spectrum in VASP, 4 runs (100 atoms): 576 to 888 s each on 16 vCPUs (AMD EPYC, Intel Xeon)."]}